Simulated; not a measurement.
{"formula": "Ba3ZnNb2O9", "space_group": "P-3m1", "property": "point defect", "of": {"defect": "Ba on Zn's site"}, "method": {"name": "r²SCAN supercell at one k-point, searched from several starting structures in PBEsol, relaxed in VASP, given its energies by single points in our DFT code, corrected for its size, and set against HSE06's band edges", "program": "VASP 6.6.1 for the supercells' structures, with our DFT code for their energies, our DFT code for the band edges and the permittivity, and pydefect 0.10.1 for the correction", "known_error": "This sort of defect wasn't checked systematically, but donors' levels deeper than 0.1 eV were 0.4 eV from measured ones on average, and anion vacancies' 0.6 eV; formation energies were 0.5 eV off for Schottky and Frenkel pairs, nearly all in halides, and a like calculation of neutral oxygen vacancies was 0.8 eV off. All those tests but the oxygen vacancies' had VASP's energies for the supercells, and not our DFT code's. The cells weren't relaxed again in our DFT code, which would usually change the energies only slightly."}, "notes": ["Charges from +2 to −2 were calculated, in a supercell of 90 atoms whose images lie 10.0 Å apart. There, at one mean-value k-point, away from Γ, VASP relaxed 19 defect structures with PBEsol, and then, with r²SCAN, the best at each charge that the defect held. A relaxation stops, often at its first step in the second functional, once it is predicted to gain under 4 meV more in the first or 8 meV in the second, and that gain is counted. One that runs out of steps may have up to 50 meV left. The size correction (after Kumagai and Oba) uses a static permittivity of 36 to 60 by axis.", "An electron that might trap itself beside it wasn't sought. This Ba has no valence electron left to give once the defect's charge is 0, so at +2 the further holes are on the host's atoms. Only the nearest neighbours are listed, so longer bonds may be left out. In such a compound of Nb, HSE06's gap may be too wide as well as too narrow, and the levels' depths err with it. The edges' error also passes into the formation energies of charged states, and of those with a shallow or localised carrier.", "The remaining notes are on the crystal's structure and ground state.", "In a wide-gap oxide of Ti, V, Nb, Ta, Mo or W, the gap in r²SCAN is typically 0 to 15% below the measured edge of absorption, by our tests."], "structure": {"cell": {"a": 5.789, "c": 7.11}, "sites": [["Ba", "1a", 0, 0, 0], ["Ba", "2d", "1/3", "2/3", 0.3352], ["Zn", "1b", 0, 0, 0.5], ["Nb", "2d", "1/3", "2/3", 0.8227], ["O", "3e", 0.5, 0, 0], ["O", "6i", 0.1722, 0.8278, 0.6757]], "relaxed_in": "r²SCAN", "starting_structure": "a calculated one from the Materials Project"}, "values": {"host_band_gap_eV": 4.35, "stable_charges": [2, 0], "transition_levels": [{"charges": "+2/0", "above_valence_band_eV": 1.45, "below_conduction_band_eV": 2.9}], "formation_energy_with_fermi_level_at_valence_band_top_eV": {"+2": null, "0": 2.89}, "formation_energy_with_fermi_level_in_mid_gap_eV": 2.89, "growth_for_these_energies": {"favours_the_defect": "most", "chemical_potentials_from_elements_at_0_K_eV": {"Ba": -2.03, "Zn": -0.08}, "in_equilibrium_with": ["solid Ba₄Nb₂O₉ from the Materials Project"]}, "opposite_growth": {"chemical_potentials_from_elements_at_0_K_eV": {"Ba": -5.75, "Zn": -2.17}, "in_equilibrium_with": ["solid ZnO from the Materials Project", "solid Ba₈ZnNb₆O₂₄ (structure by analogy)"], "adds_to_formation_energy_eV": 1.62}}, "ground_state": {"method": "r²SCAN", "program": "our DFT code", "energy_above_hull_meV_per_atom": 0, "magnetic_order": "none"}, "notes_on_the_results": {"notes": ["Aligned by the mean electrostatic potential, HSE06's valence-band top lies 0.75 eV below r²SCAN's, and its conduction-band bottom 0.31 eV above r²SCAN's, whose gap is 3.29 eV with the supercell's settings. Unless it is said below, a deep level stays put while those edges move, so its depth changes by that edge's shift.", "The formation energies and levels are from single points in our DFT code with r²SCAN, at the same k-point, on the structures that VASP relaxed: the perfect cell's and the defect's at charges of +2, +1 and 0, and also as the trapped hole distorts it. The elements' energies are our DFT code's too, as the chemical potentials are. The structures, the spins, the orbitals that decide which states count and the relaxation that follows a capture are VASP's. So are r²SCAN's own gap and band edges above.", "The level (+2/0) takes more than one electron at once (negative U), and there the charge +1 lies 0.24 eV higher with its hole self-trapped (and its self-interaction taken out).", "At a charge of 0, it has 6 O at 2.34 to 2.51 Å, where Zn had 6 O at 2.13 Å, and lies 0.4 Å off the site. At a charge of +2, it has 6 O at 2.39 to 2.79 Å, where Zn had 6 O at 2.13 Å, and lies 0.7 Å off the site, and one O atom has moved 1.5 Å away from the defect's site, and two O have formed a bond of 1.49 Å.", "The following capture's numbers are only for information, and aren't settled, since one of its two states is never stable. At a charge of +1 the defect can capture an electron from the conduction-band bottom, which frees 3.14 eV. The atoms then move, and give 1.57 eV to phonons, so the emission peaks at 1.57 eV. Of that relaxation, 0.29 eV is the correction for the cell's size, mostly for the ions' polarisation beyond it. The motion and its forces are only those within the cell. By the forces that set off that motion, the phonons' mean energy is 55 meV, and so the Huang–Rhys factor is 29. That makes the band 0.69 eV wide at half its height in the cold, and 0.78 eV at 300 K. The two states' parabolas cross 0.39 eV up, which is the classical barrier to capture without light. Any error in HSE06's gap passes into these energies. This capture is at the level (+1/0), 1.21 eV above the valence-band top and 3.14 eV below the conduction-band bottom. That isn't among the levels above, since the state at a charge of +1 misses being stable by 0.24 eV where it comes nearest. In that state the hole traps itself. 60% of its orbital is on one O, with 23% on another O nearby. The first O's bond to Nb, of 1.98 Å, lengthens by 0.15 Å, its bond to Zn, of 2.11 Å, shortens by 0.05 Å, and its 4 bonds to Ba, of 2.68 to 3.00 Å, change by between −0.12 and +0.27 Å. Farther out, two O at 2.73 to 5.05 Å move most, by 0.72 to 0.87 Å.", "With the Fermi level at the valence-band top, the formation energy is 1.68 eV at a charge of +1. By these runs that charge is never stable.", "O₂ is taken as no richer than at 1000 K and 1 bar, and all else is at 0 K. With the Fermi level near enough to the valence-band top its energy may be below zero, and if so it would form until it had pushed the Fermi level back.", "At one or more charges, the potentials at the distant atoms, on which the correction for the supercell's size is aligned, disagree among themselves. So that correction is unusually uncertain there, and the values that it's likeliest to spoil aren't given.", "With two or more holes, this defect may have a lower structure than the search found, since the atoms around it can then bond or move in more ways than were tried. So the values that this is likeliest to change aren't given, and the others are for the structures that were found."]}, "run_times": {"this_property": ["Our DFT code, r²SCAN single point (15 atoms, 4×4×4 k-mesh): 7 s on 4 vCPUs (AMD EPYC).", "Our DFT code, HSE06 single point with band energies (15 atoms, 36 k-points, bands at 2 k-points): 39 s on 16 vCPUs (AMD EPYC).", "Our DFT code, r²SCAN single point with band energies (15 atoms, 100 k-points, bands at 4 k-points): 12 s on 4 vCPUs (AMD EPYC).", "Our DFT code, r²SCAN DFPT Γ-point phonons, permittivity and Born charges with their ground state (15 atoms, 4×4×4 k-mesh, further k-points of its own for the field's response): 24 s on 16 vCPUs (AMD EPYC).", "pydefect, finite-size charge corrections, 32 runs: 2 to 8 s each on 4 vCPUs, summing to 1.7 min.", "Our DFT code, r²SCAN single point, 5 runs (90 atoms, 1 k-point): from 61 s to 2.1 min (spin-polarised, charged cell) on 4 vCPUs (Intel Xeon), summing to 7.4 min.", "Our DFT code, r²SCAN single point with band energies (15 atoms, 100 k-points, bands at 16 k-points): 11 s on 4 vCPUs (Intel Xeon).", "Its runs, timed or not, include those on the perfect crystal, and any on an element, but not those behind its hull of competing phases."]}}